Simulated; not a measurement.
{"formula": "CoPd2Pt8", "space_group": "C2/m", "property": "electric field gradients and quadrupole couplings", "method": {"name": "r²SCAN", "program": "dft", "known_error": "In our tests on 74 crystals, none a known magnet or with a U, 83 quadrupole couplings lay typically 10% from the measured ones, but small ones can be far off, and in four salts with nearly degenerate d orbitals Fe's Mössbauer splittings were mostly 1.6 to 3 times too large."}, "notes": ["Spin–orbit coupling is left out, which can move the gradients at and beside Pt. In our tests it moved some heavy elements' by next to nothing, and Bi's in Bi₂Se₃ by over half.", "The gradients are those of the magnetic state, whose order, uneven filling of the orbitals or slight distortion can give a site a gradient or an asymmetry that the structure's symmetry forbids.", "The remaining notes are on the crystal's structure and ground state.", "r²SCAN puts the magnetic metals Cr, Fe and Co too low in energy beside many of their compounds, so one that has been made can seem unstable, most of all where that element is among its competing phases.", "r²SCAN can give a metal moments that are too large, or that the real one lacks, and can choose the wrong order."], "caution": "Some of these results are doubtful; see the notes after them.", "values": {"sites": null}, "structure": {"cell": {"a": 14.132, "b": 3.885, "c": 6.201, "beta": 105.25}, "sites": [["Co", "2a", 0, 0, 0], ["Pd", "4i", 0.2758, 0, 0.3671], ["Pt", "4i", 0.0895, 0, 0.4407], ["Pt", "4i", 0.1799, 0, 0.9112], ["Pt", "4i", 0.3675, 0, 0.8262], ["Pt", "4i", 0.4553, 0, 0.2707]], "relaxed_in": "r²SCAN", "starting_structure": "a calculated one from the Alexandria database"}, "ground_state": {"method": "r²SCAN", "program": "dft", "energy_above_hull_meV_per_atom": 9, "magnetic_order": "ferromagnetic"}, "notes_on_the_results": {"notes": ["The gradients are for atoms at rest. Vzz is the tensor's principal value of largest size, in 10²¹ V/m², and η its asymmetry. A site's number counts its element's sites in the structure's order. None is given as a value, since a gradient at Pt didn't settle.", "At Pt1, Vzz = −0.96 at 19° to its shortest bond (to Co) and η = 0.30. A coarser mesh of k-points changes it by 6%.", "The gradient at Pt2 didn't settle, since its Vzz of about −0.49 changes by 0.13 on a coarser mesh of k-points.", "At Pt3, Vzz = −1.97 at 44° to its shortest bond (to Pt) and η = 0.60.", "At Pt4, Vzz = −1.89 at 55° to its shortest bond (to Pt) and η = 0.09. A coarser mesh of k-points changes it by 9%.", "By Löwdin's projections, Pt1's d orbitals hold 8.97 electrons, and dxy + dx²−y² − (dxz + dyz)/2 − dz² is −0.04, with z along the axis of Vzz; Pt3's d orbitals hold 8.95 electrons, and dxy + dx²−y² − (dxz + dyz)/2 − dz² is +0.10, with z along the axis of Vzz; Pt4's d orbitals hold 8.95 electrons, and dxy + dx²−y² − (dxz + dyz)/2 − dz² is +0.07, with z along the axis of Vzz. These counts move charge from anions to cations, so they compare only between sites with like neighbours, and to about 0.03 electron. A positive imbalance makes Vzz more positive, but uneven p orbitals, which aren't counted, often outweigh it.", "Vzz at other sites: Co −1.91 (with η = 0.89, so of unsure sign), Pd +0.91.", "At another element's site that isn't called unsure, a coarser mesh of k-points may change the gradient by up to a quarter, or by 0.04 × 10²¹ V/m² where it is small."]}, "run_times": {"this_property": ["r²SCAN single point with electric field gradients, 2 runs (11 atoms, spin-polarised, 800 eV cutoff): 4.9 min (600 k-points) and 9.8 min (1,250 k-points) on 16 vCPUs (Intel Xeon).", "r²SCAN single point (11 atoms, 600 k-points, spin-polarised): 1.8 min on 16 vCPUs (Intel Xeon).", "Together these used 4.4 vCPU-hours."]}}